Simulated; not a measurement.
{"formula": "Ca2SiS4", "space_group": "Pnma", "property": "point defect", "of": {"defect": "interstitial H"}, "method": {"name": "HSE06 supercell at one k-point, with the atoms held where r²SCAN left them after a search in PBEsol, and corrected for its size", "program": "VASP 6.6.1, with our DFT code for the band gap and the permittivities, and pydefect 0.10.1 for the correction", "known_error": "Hydrogen's levels were 0.09 eV from measured ones on average in eight semiconductors, though in wide gaps it came out deep where a shallow state is also seen."}, "notes": ["Charges from +1 to −1 were calculated, in a supercell of 56 atoms whose images lie 10.3 Å apart. There, at one mean-value k-point, away from Γ, VASP relaxed eleven defect structures with PBEsol, and then, with r²SCAN, the best at each charge that the defect held. A relaxation stops, often at its first step in the second functional, once it is predicted to gain under 4 meV more in the first or 8 meV in the second, and that gain is counted. One that runs out of steps may have up to 50 meV left. The size correction (after Kumagai and Oba) uses a static permittivity of 7.5 to 8.0 by axis.", "Only its likeliest places were calculated, so a lower one may have been missed. Only the nearest neighbours are listed, so longer bonds may be left out.", "The remaining notes are on the crystal's structure and ground state.", "The gap in r²SCAN is typically 20 to 30% too narrow, by our tests."], "caution": "Some of these results are doubtful; see the notes after them.", "structure": {"cell": {"a": 13.585, "b": 8.19, "c": 6.218}, "sites": [["Ca", "4a", 0, 0, 0], ["Ca", "4c", 0.227, 0.25, 0.4828], ["Si", "4c", 0.4067, 0.25, 0.9055], ["S", "4c", 0.0532, 0.25, 0.7223], ["S", "4c", 0.4074, 0.25, 0.2455], ["S", "8d", 0.167, 0.5438, 0.2688]], "relaxed_in": "r²SCAN", "starting_structure": "a calculated one from the Materials Project"}, "values": {"host_band_gap_eV": 4.25, "stable_charges": [1, -1], "transition_levels": [{"charges": "+1/-1", "above_valence_band_eV": 2.41, "below_conduction_band_eV": 1.84}]}, "ground_state": {"method": "r²SCAN", "program": "our DFT code", "energy_above_hull_meV_per_atom": 0, "magnetic_order": "none"}, "notes_on_the_results": {"notes": ["VASP then ran HSE06 on three of the defect's structures and on the perfect cell, with the atoms held. Those are the states that were stable in r²SCAN or might become so, and the hybrid hasn't tested any other charge. The valence-band top is the perfect cell's highest level, moved by r²SCAN's step from its k-point to the true top, and the gap of 4.3 eV is HSE06's by our DFT code.", "As the Fermi level rises through the gap, the defect's charge goes from +1 to −1. (+1/−1) lies 2.41 eV above the valence-band top and 1.84 eV below the conduction-band bottom. It takes more than one electron at once (negative U), and there the charge 0 lies 0.94 eV higher.", "Counting from the valence-band top, the study from r²SCAN's energies, in the same gap, has (+1/−1) at 2.32 eV.", "At a charge of +1, it has 1 S at 1.37 Å. At a charge of −1, it has 3 Ca at 2.26 Å.", "HSE06 often makes so wide a gap too narrow, by a few tenths of an eV or, in the widest, by over 2 eV, so levels may lie further from one edge or both than is given, and one just inside the true gap may be missed.", "The remaining notes are on the crystal's structure and ground state.", "Learned potentials relaxed some other structures of this formula and put them higher, and DFT didn't calculate them, so one may still be lower."]}, "run_times": {"this_property": ["Our DFT code, r²SCAN single point (28 atoms, 18 k-points): 15 s on 4 vCPUs (Intel Xeon 6975P-C).", "Our DFT code, HSE06 single point with band energies (28 atoms, 8 k-points, bands at 1 k-point): 2.2 min on 16 vCPUs (AMD EPYC).", "Our DFT code, r²SCAN single point with band energies (28 atoms, 32 k-points, bands at 4 k-points): 11 s on 16 vCPUs (AMD EPYC).", "Our DFT code, r²SCAN DFPT Γ-point phonons, permittivity and Born charges with their ground state (28 atoms, 18 k-points, further k-points of its own for the field's response): 91 s on 16 vCPUs (AMD EPYC).", "pydefect, finite-size charge corrections, 13 runs: 2 s each on 4 vCPUs, summing to 26 s.", "Its runs, timed or not, include those on the perfect crystal, and the semilocal search for the defect's structures."]}}